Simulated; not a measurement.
{"formula": "Y2MnCo", "space_group": "R3m", "property": "one free layer's structure and bands, and the energy to peel it off the crystal", "method": {"name": "r²SCAN+rVV10", "program": "dft", "known_error": "Layers with moments or a Hubbard U are all but untested against measurement, and in our tests of r²SCAN+rVV10 on others its exfoliation energies lay within the wide scatter of measurements for three crystals and 35% under the one measurement for a fourth, and of gapless layers only graphene has been compared, whose work function it put 0.3 eV too low."}, "notes": ["The layer is polar, so its work functions are for its lower face and then its upper one, by the heights in its structure.", "The layer's values leave out spin–orbit coupling.", "The free layer keeps the order of spins that it has within the crystal, though the crystal as a whole is antiferromagnetic, and no other was tried.", "r²SCAN can give a metal moments that the real one lacks, so the layer's may be false, and so may the bands that it has with them.", "The layer was relaxed with about 14 Å of vacuum between its images, keeping its symmetry, and wasn't tested for distortions or unstable vibrations. Its cell is converged to about 0.3% by its stress, with any steps made between relaxations in fixed cells.", "The space group and the ground state are the bulk crystal's, as are the sizes of the errors in the later notes, though their warnings about the method hold for the layer too.", "The remaining notes are on the crystal's structure and ground state.", "r²SCAN puts the magnetic metals Cr, Fe and Co too low in energy beside many of their compounds, so one that has been made can seem unstable, most of all where that element is among its competing phases.", "r²SCAN+rVV10 can give a metal moments that are too large, or that the real one lacks, and can choose the wrong order."], "caution": "Some of these results are doubtful; see the notes after them.", "values": {"exfoliation_energy_meV_per_Å2": 94.9, "exfoliation_energy_meV_per_atom": 312, "layer_band_gap_eV": 0.0, "layer_states_at_fermi_level_per_eV_per_atom": 0.87, "layer_work_function_eV": [3.28, 3.34], "layer_step_in_vacuum_level_eV": 0.06, "layer_magnetic_order": "ferromagnetic", "layer_net_moment_μB_per_formula_unit": 3.27, "layer_thickness_between_outermost_nuclei_Å": 3.7, "layer_strain_when_freed_percent": 0.8, "layer_spacing_in_the_crystal_Å": 7.08, "shortest_contact_between_layers_Å": 3.91}, "structure": {"free_layer": {"layer_group_in_its_standard_setting": "p3m1", "cell": {"a": 3.924, "b": 3.924, "gamma": 120.0}, "columns": ["element", "x", "y", "height_Å", "moment_within_its_sphere_μB"], "atoms": [["Y", 0.0, 0.0, -1.848, 0.06], ["Y", 0.0, 0.0, 1.848, 0.1], ["Mn", 0.6667, 0.3333, 0.036, -2.49], ["Co", 0.3333, 0.6667, -0.129, -0.69]], "relaxed_in": "r²SCAN+rVV10"}, "bulk_crystal": {"cell": {"a": 3.894, "c": 21.246}, "sites": [["Y", "3a", 0, 0, 0], ["Y", "3a", 0, 0, 0.1825], ["Mn", "3a", 0, 0, 0.4232], ["Co", "3a", 0, 0, 0.7634]], "relaxed_in": "r²SCAN+rVV10", "starting_structure": "a calculated one from the Alexandria database"}}, "ground_state": {"method": "r²SCAN+rVV10", "program": "dft", "energy_above_hull_meV_per_atom": 147, "magnetic_order": "antiferromagnetic"}, "notes_on_the_results": {"notes": ["Those differ slightly, which adds to the error of any difference between the runs, and can by itself fail a check.", "The shortest contact between the crystal's layers is Y–Y, which may be partly a chemical bond, unlike those in the van der Waals crystals of our tests."]}, "run_times": {"this_property": ["r²SCAN+rVV10 single point, 5 runs (8 atoms, 980 k-points, spin-polarised): 33 s to 3.4 min each on 16 vCPUs (AMD EPYC), summing to 7.2 min.", "r²SCAN+rVV10 single point, 2 runs (4 atoms, 196 k-points, spin-polarised, cell with vacuum): 53 to 68 s each on 4 vCPUs (AMD EPYC).", "r²SCAN+rVV10 relaxation in a fixed cell, 3 runs (4 atoms, 196 k-points, spin-polarised, cell with vacuum): from 48 s (5 steps) to 74 s (6 steps) on 16 vCPUs (AMD EPYC), summing to 3.2 min.", "r²SCAN+rVV10 single point with band energies (4 atoms, 196 k-points, bands at 115 k-points, spin-polarised, cell with vacuum): 32 s on 16 vCPUs (AMD EPYC).", "Together these used 3.1 vCPU-hours."]}}